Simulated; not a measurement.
{"material": "amorphous Si₆₂B₃₈ oxide", "family": "silicate glasses and oxynitrides", "design": {"base": "Si", "second": "B", "second_percent": 38, "third": null, "third_percent": 0, "fourth": null, "fourth_percent": 0, "nitrogen": 0}, "nominal_atomic_percent": {"B": 13.52, "O": 64.41, "Si": 22.06}, "method": "The learned potential PET-MAD-S 1.6 cooled 6 melts of about 103 atoms (starting temperature 4300 to 4500 K) at 120 K/ps, with its pressure corrected to DFT's, to 45% of their starting temperature, and then to 300 K in a few ps. r²SCAN+rVV10 then relaxed each glass's atoms and volume at 0 K. Springs kept the hot anions from pairing. So fast a quench leaves more disorder than a real glass has, and the composition may really crystallise or unmix. VASP then calculated the cells in r²SCAN+rVV10 at one k-point, without spin. A cell counts as relaxed if no force is over 0.15 eV/Å. A learned potential proposes how the ions follow a strain or a field, and directions in which it slides are pinned. That can leave one cell's modulus a fifth too high. The moduli are Voigt's averages, an upper bound. Neighbours are counted within 1.32 times the cation's usual distance to its three nearest anions, and their means are over the cations. The mean bond length averages each kind of bond's median. The formation energy is from the elements' crystals and molecules, whose runs had their own cutoff and k-meshes, with no correction. The electrons' responses are plain r²SCAN's. The spectrum is of independent electrons on a finer mesh, with the empty bands raised by HSE06's shift. Tauc's line is fitted where α is 30,000 to 200,000 per cm, and no gap is given where it ends well below the cells' lowest transitions. The index is at 633 nm, from ε∞ in a finite field, with that spectrum's dispersion.", "check_against_measurements": {"summary": "Against measurements on dense films and bulk glasses of oxides and oxynitrides, this method's mean error, and its root-mean-square error in a change, were: density 1% low and 5% (45 cases); Young's modulus 18% low and 21% (29 cases); index 1% high and 3% (34 cases); dielectric constant κ 3% low and 37% (76 cases); Tauc gap 13% low and 23% (31 cases, and 1 with no value). Over amorphous materials of all sorts, they were 1% high and 2% for 50 bond lengths, and 1% high and 13% for 53 coordination numbers. No formation energy or thermal conductivity was compared.", "properties": {"density": {"bar": "met", "least_change_taken_as_resolved": "12%"}, "Young's modulus": {"bar": "missed, with an error in a change of 21% (23% among films), against a bar of 11% and 64% for predicting no change", "least_change_taken_as_resolved": "26%"}, "refractive index": {"bar": "missed, with an error in a change of 4.1% among films, against a bar of 3.5% and 19% for predicting no change", "least_change_taken_as_resolved": "7%"}, "dielectric constant κ": {"bar": "missed, with an error in a change of 37% (45% among films), against a bar of 15% and 90% for predicting no change", "least_change_taken_as_resolved": "57%"}, "Tauc gap": {"bar": "missed, with an error in a change of 23%, against a bar of 9% and 39% for predicting no change", "least_change_taken_as_resolved": "26%"}, "mean bond length": {"bar": "missed, with an error in a change of 2.7% among films, against a bar of 2% and 22% for predicting no change", "least_change_taken_as_resolved": "4%"}, "mean coordination number": {"bar": "missed, with an error in a change of 13% (15% among films), against a bar of 10% and 69% for predicting no change", "least_change_taken_as_resolved": "17%"}}}, "density_g_per_cm3": {"mean": 2.091, "standard_error": 0.019, "cells": 6}, "youngs_modulus_gpa": {"mean": 46.17, "standard_error": 1.812, "cells": 6}, "refractive_index": {"mean": 1.464, "standard_error": 0.006, "cells": 4}, "static_dielectric_constant": {"mean": 3.652, "standard_error": 0.051, "cells": 4}, "tauc_gap_ev": {"mean": 8.314, "standard_error": 0.047, "cells": 4}, "mean_coordination": {"mean": 3.614, "standard_error": 0.004, "cells": 6}, "mean_bond_length_angstrom": {"mean": 1.539, "standard_error": 0.001, "cells": 6}, "formation_energy_ev_per_atom": {"mean": -2.817, "standard_error": 0.004, "cells": 6}, "reuss_lower_bound_on_youngs_modulus_gpa": 35.536, "neighbours": {"B": {"O": {"number": 2.988, "median_distance_angstrom": 1.368}}, "O": {"B": {"number": 0.631, "median_distance_angstrom": 1.368}, "Si": {"number": 1.367, "median_distance_angstrom": 1.618}}, "Si": {"O": {"number": 4.0, "median_distance_angstrom": 1.618}}}, "spectrum": {"note": "Near and below the gap it includes the defect states that so fast a quench leaves.", "photon_energy_ev": [7.3, 7.8, 8.3, 8.8, 9.3, 9.8, 10.3, 10.8, 11.3], "epsilon_2": [0.0, 0.003, 0.027, 0.128, 0.508, 1.079, 1.462, 1.523, 1.75]}, "notes_on_the_results": {"remarks": ["HSE06's highest filled and lowest empty levels at Γ, which may be a defect's, lie 7.48, 7.50, 7.40, 7.45 eV apart in the cells. It puts the six levels on each side of the gap 1.15 eV further apart, on average, than r²SCAN does.", "Tauc's line is fitted to the cells' mean r²SCAN spectrum of independent electrons, raised by that much, where α is 30,000 to 200,000 cm⁻¹. α first reaches 10,000 cm⁻¹ at 8.50 eV and 100,000 cm⁻¹ at 9.20 eV.", "The cells' own indices are 1.479, 1.462, 1.450, 1.464, and those cells' mean density is 2.102 g/cm³."]}, "run_times": ["melt and quench on the learned potential PET-MAD-S 1.6 (with VASP's single points, to correct its pressure), 6 runs (101 to 104 atoms): 5,650 to 7,443 s each on 4 vCPUs (AMD EPYC).", "r²SCAN+rVV10 relaxation in VASP, 6 runs (101 to 104 atoms): 232 to 429 s each on 16 vCPUs (AMD EPYC, Intel Xeon).", "r²SCAN response to a field in VASP, 4 runs (101 to 104 atoms): 1,129 to 1,449 s each on 16 vCPUs (AMD EPYC).", "r²SCAN response to a field in VASP (again, by damped steps, as the Born charges had missed their sum rule), 4 runs (101 to 104 atoms): 959 to 2,070 s each on 16 vCPUs (AMD EPYC, Intel Xeon).", "r²SCAN+rVV10 force constants in VASP, 4 runs (101 to 104 atoms): 422 to 773 s each on 16 vCPUs (AMD EPYC, Intel Xeon).", "r²SCAN+rVV10 elastic constants in VASP, 6 runs (101 to 104 atoms): 752 to 1,193 s each on 16 vCPUs (AMD EPYC).", "HSE06 levels in VASP, 4 runs (101 to 104 atoms): 120 to 221 s each on 16 vCPUs (AMD EPYC, Intel Xeon).", "r²SCAN optical spectrum in VASP, 4 runs (101 to 104 atoms): 351 to 750 s each on 16 vCPUs (AMD EPYC, Intel Xeon)."]}